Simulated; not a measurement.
{"formula": "C10H19NO6", "space_group": "P1", "property": "band gap under pressure", "method": {"name": "r²SCAN+rVV10, from cells of slightly less and more volume with the shape and atoms relaxed, at 0 K", "program": "dft", "known_error": "In our tests of r²SCAN on nine mostly stiff crystals without moments, the gap's dE/d ln V was on average 1.0 eV from the measured one and its dE/dP 7 meV per GPa, though a soft crystal's error per GPa can be many times that."}, "notes": ["Its molecules, chains or layers are only weakly bound to one another, so the modulus, and any slope per GPa, is rough.", "The remaining notes are on the crystal's structure and ground state.", "In a crystal of molecules, the gap in r²SCAN+rVV10 was typically 35 to 45% narrower than by G₀W₀ in our tests."], "structure": {"cell": {"a": 5.168, "b": 5.448, "c": 10.159, "alpha": 103.12, "beta": 91, "gamma": 104.83}, "sites": [["C", "1a", 0, 0, 0], ["C", "1a", 0.0028, 0.074, 0.2921], ["C", "1a", 0.0894, 0.3086, 0.2299], ["C", "1a", 0.1123, 0.8995, 0.8662], ["C", "1a", 0.2033, 0.2353, 0.0929], ["C", "1a", 0.5637, 0.3379, 0.6639], ["C", "1a", 0.7361, 0.6184, 0.5234], ["C", "1a", 0.7932, 0.4794, 0.7705], ["C", "1a", 0.8157, 0.851, 0.1902], ["C", "1a", 0.9713, 0.7614, 0.626], ["H", "1a", 0.0347, 0.9651, 0.6188], ["H", "1a", 0.1399, 0.6736, 0.6009], ["H", "1a", 0.1354, 0.54, 0.0414], ["H", "1a", 0.2243, 0.0722, 0.8343], ["H", "1a", 0.2508, 0.7842, 0.8826], ["H", "1a", 0.2654, 0.6784, 0.3158], ["H", "1a", 0.3569, 0.1457, 0.392], ["H", "1a", 0.3865, 0.176, 0.1079], ["H", "1a", 0.3915, 0.4205, 0.6862], ["H", "1a", 0.5027, 0.1303, 0.663], ["H", "1a", 0.5735, 0.7152, 0.5395], ["H", "1a", 0.6298, 0.9019, 0.1706], ["H", "1a", 0.7024, 0.9679, 0.8814], ["H", "1a", 0.7237, 0.4723, 0.8707], ["H", "1a", 0.7593, 0.6724, 0.2261], ["H", "1a", 0.7961, 0.6141, 0.4211], ["H", "1a", 0.8954, 0.1285, 0.3819], ["H", "1a", 0.9083, 0.3711, 0.2123], ["H", "1a", 0.9555, 0.3799, 0.7559], ["O", "1a", 0.2318, -0.0036, 0.3306], ["O", "1a", 0.2758, 0.4484, 0.0315], ["O", "1a", 0.2789, 0.5066, 0.324], ["O", "1a", 0.6363, 0.3521, 0.5305], ["O", "1a", 0.7696, 0.0751, 0.9728], ["O", "1a", 0.9381, 0.7885, 0.0665], ["N", "1a", 0.8941, 0.7524, 0.7628]], "relaxed_in": "r²SCAN+rVV10", "starting_structure": "a measured one from the Crystallography Open Database"}, "values": {"gap_slope_with_pressure_meV_per_GPa": 129, "gap_slope_with_log_volume_eV": -2.09, "least_direct_gap_slope_with_log_volume_eV": -2.44, "hydrostatic_bulk_modulus_GPa": 16.2}, "ground_state": {"method": "r²SCAN+rVV10", "program": "dft", "energy_above_hull_meV_per_atom": 200, "band_gap_eV": 5.55, "magnetic_order": "none"}, "notes_on_the_results": {"notes": ["With 2% less and more volume (steps of 0.02 in ln V), and the shape and atoms relaxed, the pressure changes by +0.35 and −0.29 GPa, which is a bulk modulus of 16.2 GPa. Each 1% of volume changes a by 0.61%, b by 0.26% and c by 0.27%, and the angles too.", "The r²SCAN+rVV10 gap changes by +42 meV when squeezed and by −41 meV when stretched, so dE/d ln V is −2.09 eV and dE/dP is 129.0 meV per GPa.", "The least direct gap changes by +49 meV when squeezed and by −48 meV when stretched, so its dE/d ln V is −2.44 eV and its dE/dP is 150.6 meV per GPa."]}, "run_times": {"this_property": ["r²SCAN+rVV10 relaxation in a fixed cell, 11 runs (36 atoms, 144 k-points): from 21 s (1 step) to 2.1 min (9 steps) on 16 vCPUs (Intel Xeon), summing to 13 min.", "r²SCAN+rVV10 single point with band energies, 3 runs (36 atoms, 40 k-points, bands at 63 k-points): 15 to 31 s each on 16 vCPUs (Intel Xeon), summing to 70 s.", "Together these used 3.9 vCPU-hours."]}}